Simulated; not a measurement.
{"material": "amorphous Ge₃₆As₃₀Se₃₄", "family": "selector and phase-change alloys", "design": {"base": "Se", "second": "Ge", "second_percent": 36, "third": "As", "third_percent": 30, "fourth": null, "fourth_percent": 0}, "nominal_atomic_percent": {"As": 30.0, "Ge": 36.0, "Se": 34.0}, "method": "One cell of this glass, which learned potentials quenched from the melt and DFT then relaxed. One cell's values scatter about the glass's. The melts were cooled under a load, which was chosen to bring six trial glasses near their measured densities. So fast a quench leaves more disorder than a real glass has, and the composition may really crystallise or unmix. VASP then calculated the cells in r²SCAN+rVV10 at one k-point, without spin. A cell counts as relaxed if no force is over 0.15 eV/Å. A learned potential proposes how the ions follow a strain or a field, and directions in which it slides are pinned. That can leave one cell's modulus a fifth too high. The moduli are Voigt's averages, an upper bound. Neighbours are counted within 0.4 Å of the sum of their covalent radii but not across four-membered rings, and their means are over the atoms. The mean bond length averages each kind of bond's median. The formation energy is from the elements' crystals and molecules, whose runs had their own cutoff and k-meshes, with no correction. The electrons' responses are plain r²SCAN's. The spectrum is of independent electrons on a finer mesh, with the empty bands raised by HSE06's shift. Tauc's line is fitted where α is 100,000 to 400,000 per cm. The index is at 1550 nm, from that spectrum alone. The index leaves out the defects' absorption, below the Tauc gap or under 0.25 eV in r²SCAN. A nearly gapless cell's index can be a fifth from the others'.", "check_against_measurements": {"summary": "Against measurements on chalcogenide films and glasses, this method's mean error, and its root-mean-square error in a change, were: density 3% low and 4% (32 cases, and 1 with no value); Young's modulus 14% low and 20% (32 cases); index 7% high and 11% (18 cases); dielectric constant κ 4% high and 24% (8 cases, and 2 with no value); Tauc gap 22% low and 29% (27 cases). Over amorphous materials of all sorts, they were 1% high and 2% for 50 bond lengths, and 1% high and 13% for 53 coordination numbers. Between like materials the Tauc gap did no better than predicting no change. There were too few cases to judge dielectric constant κ. No formation energy or thermal conductivity was compared.", "properties": {"density": {"bar": "met", "least_change_taken_as_resolved": "10%"}, "Young's modulus": {"bar": "missed, with an error in a change of 20%, against a bar of 13% and 44% for predicting no change", "least_change_taken_as_resolved": "22%"}, "refractive index": {"bar": "missed, with an error in a change of 11%, against a bar of 3.5% and 22% for predicting no change", "least_change_taken_as_resolved": "13%"}, "mean bond length": {"bar": "missed, with an error in a change of 2.7% among films, against a bar of 2% and 22% for predicting no change", "least_change_taken_as_resolved": "4%"}, "mean coordination number": {"bar": "missed, with an error in a change of 13% (15% among films), against a bar of 10% and 69% for predicting no change", "least_change_taken_as_resolved": "17%"}}, "failed": {"Tauc gap, between like materials": "an error in a change of 29%, against a bar of 9% and 24% for predicting no change"}}, "atoms_in_the_cell": {"As": 30, "Ge": 36, "Se": 34}, "density_g_per_cm3": 4.743, "youngs_modulus_gpa": 28.596, "mean_coordination": 3.04, "mean_bond_length_angstrom": 2.467, "formation_energy_ev_per_atom": -0.032, "static_dielectric_constant": 17.186, "refractive_index": 3.676, "tauc_gap_ev": 0.765, "bulk_modulus_gpa": 25.269, "shear_modulus_gpa": 10.903, "electronic_dielectric_constant": 11.556, "hse06_gap_between_levels_at_gamma_ev": 0.995, "failures": [], "structure_from_the_learned_potential": {"cubic_cell_side_angstrom": 13.753, "positions_angstrom": {"As": [[6.192, 11.869, 7.051], [6.097, 11.536, 11.268], [8.66, 10.18, 5.803], [5.968, 3.559, 9.272], [5.019, 6.619, 9.901], [9.562, 6.17, 1.969], [8.916, 8.459, 3.992], [4.3, 9.764, 11.915], [10.383, 4.031, 0.862], [8.593, 1.177, 10.639], [4.99, 6.192, 0.889], [3.292, 7.381, 13.359], [7.101, 3.939, 13.45], [8.239, 6.742, 7.323], [7.472, 1.658, 0.531], [9.233, 2.244, 2.186], [10.288, 4.162, 5.142], [6.869, 7.677, 11.173], [8.54, 12.274, 3.021], [10.053, 11.042, 7.83], [8.27, 9.483, 0.267], [2.916, 8.359, 2.829], [0.858, 7.599, 1.73], [3.692, 6.068, 2.972], [10.191, 11.847, 4.829], [7.003, 9.776, 9.781], [9.285, 7.259, 13.514], [4.637, 3.832, 0.011], [9.929, 13.367, 6.759], [3.584, 5.7, 11.685]], "Ge": [[0.23, 6.775, 7.034], [3.909, 12.395, 6.294], [10.067, 13.683, 1.705], [11.93, 10.742, 1.431], [13.218, 12.547, 8.428], [3.892, 8.805, 9.594], [6.796, 1.204, 9.005], [12.698, 2.123, 7.703], [4.158, 13.729, 0.603], [1.651, 13.287, 12.086], [5.558, 6.82, 4.277], [10.828, 2.275, 9.807], [0.351, 9.951, 2.201], [7.514, 0.162, 6.886], [9.55, 10.158, 2.221], [1.743, 8.614, 5.055], [1.08, 2.894, 8.809], [5.191, 9.037, 7.278], [5.269, 1.972, 1.606], [13.595, 3.67, 12.355], [12.338, 13.453, 12.453], [7.503, 4.383, 7.546], [6.329, 3.727, 5.477], [12.479, 4.072, 2.19], [5.431, 12.853, 9.3], [9.798, 10.783, 12.575], [9.333, 10.297, 10.191], [7.676, 3.4, 11.086], [12.626, 3.441, 5.582], [1.562, 6.256, 10.446], [13.131, 6.288, 3.422], [8.716, 6.806, 9.756], [2.299, 11.225, 1.102], [4.732, 1.482, 3.982], [3.171, 13.353, 8.419], [10.554, 6.15, 6.501]], "Se": [[4.614, 6.667, 6.447], [4.061, 0.242, 11.992], [9.611, 4.801, 10.739], [6.51, 8.921, 3.614], [12.889, 2.159, 3.576], [10.566, 8.264, 10.102], [11.647, 2.248, 12.372], [0.357, 10.556, 4.438], [1.925, 5.138, 8.329], [9.427, 2.96, 7.073], [7.217, 5.117, 3.789], [3.233, 13.419, 4.277], [11.418, 7.295, 0.892], [12.128, 10.341, 12.819], [4.008, 3.402, 5.178], [2.082, 10.676, 12.482], [12.076, 5.609, 8.209], [0.693, 3.743, 0.807], [13.65, 0.157, 6.589], [11.753, 7.667, 4.99], [1.465, 8.468, 9.652], [1.564, 2.576, 11.161], [7.091, 1.404, 4.795], [11.566, 13.354, 9.975], [12.369, 10.435, 7.74], [0.674, 5.086, 5.127], [4.688, 11.476, 1.33], [1.541, 12.038, 9.529], [1.777, 13.625, 1.095], [3.048, 10.147, 6.521], [3.126, 1.909, 8.091], [12.336, 13.064, 1.972], [13.211, 5.853, 11.499], [9.693, 13.179, 13.072]]}}, "structure_relaxed_by_dft": {"cubic_cell_side_angstrom": 13.825, "positions_angstrom": {"As": [[6.268, 11.934, 7.018], [5.963, 11.618, 11.242], [8.81, 10.429, 5.777], [6.064, 3.561, 9.393], [4.828, 6.589, 10.157], [9.73, 6.212, 2.0], [9.059, 8.56, 4.103], [4.217, 9.967, 11.8], [10.479, 4.052, 0.852], [8.533, 1.173, 10.876], [4.977, 6.157, 1.021], [3.32, 7.565, 13.643], [7.151, 3.99, 13.615], [8.273, 6.741, 7.486], [7.567, 1.685, 0.577], [9.39, 2.24, 2.204], [10.359, 4.199, 5.284], [6.741, 7.68, 11.367], [8.655, 12.386, 2.875], [10.356, 11.078, 7.712], [8.263, 9.501, 0.341], [3.05, 8.437, 2.893], [1.26, 7.546, 1.467], [3.744, 6.111, 3.156], [10.284, 12.031, 4.699], [6.812, 9.672, 9.863], [9.307, 7.291, 13.617], [4.662, 3.811, 0.095], [10.058, 13.433, 6.733], [3.344, 5.745, 11.951]], "Ge": [[0.179, 6.772, 7.135], [3.981, 12.458, 6.227], [10.252, 13.769, 1.598], [12.015, 10.673, 1.332], [13.44, 12.527, 8.363], [3.72, 8.77, 9.612], [6.928, 1.207, 9.07], [12.779, 2.023, 7.791], [4.158, 0.03, 0.545], [1.666, 13.51, 11.978], [5.688, 6.868, 4.389], [10.857, 2.021, 9.978], [0.455, 9.884, 1.914], [7.623, 0.168, 6.922], [9.636, 10.197, 2.22], [1.664, 8.624, 5.009], [1.076, 2.949, 8.866], [5.022, 9.149, 7.392], [5.348, 1.969, 1.624], [13.609, 3.61, 12.484], [12.412, 13.285, 12.43], [7.593, 4.382, 7.66], [6.458, 3.749, 5.555], [12.549, 4.132, 2.293], [5.49, 12.959, 9.197], [9.669, 10.755, 12.525], [9.084, 10.604, 10.072], [7.754, 3.47, 11.231], [12.672, 3.36, 5.68], [1.4, 6.329, 10.625], [13.209, 6.42, 3.54], [8.648, 6.867, 9.95], [2.242, 11.399, 0.928], [4.87, 1.517, 4.004], [3.241, 13.54, 8.302], [10.593, 6.157, 6.705]], "Se": [[4.671, 6.755, 6.549], [4.127, 0.305, 12.0], [9.662, 4.893, 10.883], [6.601, 8.936, 3.654], [12.81, 2.127, 3.626], [10.371, 8.475, 10.235], [11.698, 2.141, 12.494], [0.203, 10.427, 4.178], [1.912, 5.233, 8.511], [9.488, 2.945, 7.181], [7.332, 5.159, 3.856], [3.466, 13.454, 4.149], [11.504, 7.326, 0.793], [12.059, 10.342, 12.76], [4.127, 3.401, 5.22], [1.986, 10.851, 12.387], [12.14, 5.608, 8.38], [0.673, 3.738, 0.847], [0.052, 0.175, 6.596], [11.705, 7.717, 5.27], [1.275, 8.522, 9.771], [1.552, 2.643, 11.243], [7.223, 1.488, 4.794], [11.672, 13.219, 9.928], [12.827, 10.468, 7.441], [0.582, 5.015, 5.223], [4.626, 11.558, 1.194], [1.685, 12.191, 9.53], [1.774, 13.808, 1.014], [2.884, 10.313, 6.496], [3.23, 2.05, 8.297], [12.473, 12.989, 1.96], [13.146, 5.814, 11.667], [9.843, 13.193, 13.083]]}}, "run_times": ["melt and quench on a learned NEP in LAMMPS, and an anneal on PET-MAD-S 1.6, 6 runs (100 atoms): 741 to 915 s each on 4 vCPUs (AMD EPYC, Intel Xeon).", "r²SCAN+rVV10 relaxation in VASP, 6 runs (100 atoms): 233 to 1,637 s each on 16 vCPUs (AMD EPYC, Intel Xeon).", "r²SCAN response to a field in VASP, 4 runs (100 atoms): 1,227 to 3,155 s each on 16 vCPUs (AMD EPYC).", "r²SCAN+rVV10 force constants in VASP, 4 runs (100 atoms): 338 to 787 s each on 16 vCPUs (AMD EPYC, Intel Xeon).", "r²SCAN+rVV10 elastic constants in VASP, 6 runs (100 atoms): 703 to 1,088 s each on 16 vCPUs (AMD EPYC, Intel Xeon).", "HSE06 levels in VASP, 4 runs (100 atoms): 101 to 153 s each on 16 vCPUs (AMD EPYC, Intel Xeon).", "r²SCAN optical spectrum in VASP, 4 runs (100 atoms): 198 to 385 s each on 16 vCPUs (AMD EPYC)."]}